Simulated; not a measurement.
{"series": "Rh adatoms at steps of Ir", "what_changes": "the step", "about": "These values are gathered from the members' own records, and the series may have further members that aren't given here. A pair of members is compared in the methods that have both. The methods disagree on it if two put it in opposite orders, each by more than any stated margin, and it's otherwise too close to tell if one is within that margin. Signs are counted likewise. A percentage is null where the mean size is within the margin. Agreement between methods doesn't show that they're right.", "quantities": [{"quantity": "barrier for hopping along the step's foot, in eV", "methods_and_checks": ["Plane-wave PAW in the DFT code. Sites and paths were searched on a learned potential that was corrected to each member's first method, and were converged in every semilocal one, while any hybrid's values are single points. The steps lie only four to six rows apart, and wider terraces weren't tried. That, the slab's thinness and its k-mesh can each move a small value by a large part of itself. A barrier for hopping is the highest saddle on the lowest route that was found from the adatom's lowest site to a copy of it, less that site's energy. Against 5 measured barriers along steps, r²SCAN+rVV10's median error is 35% (0.27 eV), and against 10 measured Ehrlich–Schwoebel barriers it is 0.15 eV (120% of their mean size), with 0.68 eV the worst. PBEsol's are 39% and 136%, and RPBE's 30% and 98%. Always guessing the median measured value would err by 18% and 0.05 eV (44%), so both miss our marks. It was noticed afterwards that one measured descent probably counts from a trap at the step's brink. Counted so, r²SCAN+rVV10's median error falls to 0.10 eV (85%), which still misses. Real steps have kinks, at which descent can be easier."], "members": [{"member": "a B step (with a triangular microfacet) of Ir(111)", "note": "Its own record lists a doubt.", "r²SCAN+rVV10": 0.735, "PBEsol": 0.748, "RPBE": 0.624}, {"member": "a close-packed step of Ir(100)", "r²SCAN+rVV10": 0.923, "PBEsol": 0.945, "RPBE": 0.816}, {"member": "an A step (with a square microfacet) of Ir(111)", "r²SCAN+rVV10": 0.983, "PBEsol": 1.021, "RPBE": 0.899}], "agreement": {"margin": 0.02, "all methods": {"on_each_member's_sign": {"agree": 3, "disagree": 0}, "on_each_pair's_order": {"agree": 3, "disagree": 0}}, "PBEsol against r²SCAN+rVV10": {"on_each_member's_sign": {"agree": 3, "disagree": 0}, "on_each_pair's_order": {"agree": 3, "disagree": 0}, "mean_difference": 0.0243, "mean_absolute_difference_as_percent_of_the_mean_size": 2.8, "mean_absolute_difference_in_changes_between_members_as_percent_of_their_mean_size": 10.1}, "RPBE against r²SCAN+rVV10": {"on_each_member's_sign": {"agree": 3, "disagree": 0}, "on_each_pair's_order": {"agree": 3, "disagree": 0}, "mean_difference": -0.101, "mean_absolute_difference_as_percent_of_the_mean_size": 11.4, "mean_absolute_difference_in_changes_between_members_as_percent_of_their_mean_size": 10.9}}}, {"quantity": "Ehrlich–Schwoebel barrier, by a hop, in eV", "methods_and_checks": ["Plane-wave PAW in the DFT code. Sites and paths were searched on a learned potential that was corrected to each member's first method, and were converged in every semilocal one, while any hybrid's values are single points. The steps lie only four to six rows apart, and wider terraces weren't tried. That, the slab's thinness and its k-mesh can each move a small value by a large part of itself. An Ehrlich–Schwoebel barrier is the descent's saddle less that of the terrace's hop. Against 5 measured barriers along steps, r²SCAN+rVV10's median error is 35% (0.27 eV), and against 10 measured Ehrlich–Schwoebel barriers it is 0.15 eV (120% of their mean size), with 0.68 eV the worst. PBEsol's are 39% and 136%, and RPBE's 30% and 98%. Always guessing the median measured value would err by 18% and 0.05 eV (44%), so both miss our marks. It was noticed afterwards that one measured descent probably counts from a trap at the step's brink. Counted so, r²SCAN+rVV10's median error falls to 0.10 eV (85%), which still misses. Real steps have kinks, at which descent can be easier."], "members": [{"member": "a B step (with a triangular microfacet) of Ir(111)", "note": "Its own record lists a doubt.", "r²SCAN+rVV10": 0.108, "PBEsol": 0.062, "RPBE": 0.015}, {"member": "a close-packed step of Ir(100)", "r²SCAN+rVV10": 0.379, "PBEsol": 0.364, "RPBE": 0.256}, {"member": "an A step (with a square microfacet) of Ir(111)", "r²SCAN+rVV10": 0.077, "PBEsol": 0.076, "RPBE": 0.002}], "agreement": {"margin": 0.02, "all methods": {"on_each_member's_sign": {"agree": 1, "disagree": 0, "too_close_to_tell": 2}, "on_each_pair's_order": {"agree": 2, "disagree": 0, "too_close_to_tell": 1}}, "PBEsol against r²SCAN+rVV10": {"on_each_member's_sign": {"agree": 3, "disagree": 0}, "on_each_pair's_order": {"agree": 2, "disagree": 0, "too_close_to_tell": 1}, "mean_difference": -0.0207, "mean_absolute_difference_as_percent_of_the_mean_size": 11.0, "mean_absolute_difference_in_changes_between_members_as_percent_of_their_mean_size": 14.9}, "RPBE against r²SCAN+rVV10": {"on_each_member's_sign": {"agree": 1, "disagree": 0, "too_close_to_tell": 2}, "on_each_pair's_order": {"agree": 2, "disagree": 0, "too_close_to_tell": 1}, "mean_difference": -0.097, "mean_absolute_difference_as_percent_of_the_mean_size": 51.6, "mean_absolute_difference_in_changes_between_members_as_percent_of_their_mean_size": 15.9}}}, {"quantity": "Ehrlich–Schwoebel barrier, by exchange, in eV", "methods_and_checks": ["Plane-wave PAW in the DFT code. Sites and paths were searched on a learned potential that was corrected to each member's first method, and were converged in every semilocal one, while any hybrid's values are single points. The steps lie only four to six rows apart, and wider terraces weren't tried. That, the slab's thinness and its k-mesh can each move a small value by a large part of itself. An Ehrlich–Schwoebel barrier is the descent's saddle less that of the terrace's hop. Against 5 measured barriers along steps, r²SCAN+rVV10's median error is 35% (0.27 eV), and against 10 measured Ehrlich–Schwoebel barriers it is 0.15 eV (120% of their mean size), with 0.68 eV the worst. PBEsol's are 39% and 136%, and RPBE's 30% and 98%. Always guessing the median measured value would err by 18% and 0.05 eV (44%), so both miss our marks. It was noticed afterwards that one measured descent probably counts from a trap at the step's brink. Counted so, r²SCAN+rVV10's median error falls to 0.10 eV (85%), which still misses. Real steps have kinks, at which descent can be easier."], "members": [{"member": "a B step (with a triangular microfacet) of Ir(111)", "note": "Its own record lists a doubt.", "r²SCAN+rVV10": 0.418, "PBEsol": 0.402, "RPBE": 0.473}, {"member": "a close-packed step of Ir(100)", "r²SCAN+rVV10": 0.469, "PBEsol": 0.513, "RPBE": 0.487}, {"member": "an A step (with a square microfacet) of Ir(111)", "r²SCAN+rVV10": 0.284, "PBEsol": 0.313, "RPBE": 0.28}], "agreement": {"margin": 0.02, "all methods": {"on_each_member's_sign": {"agree": 3, "disagree": 0}, "on_each_pair's_order": {"agree": 2, "disagree": 0, "too_close_to_tell": 1}}, "PBEsol against r²SCAN+rVV10": {"on_each_member's_sign": {"agree": 3, "disagree": 0}, "on_each_pair's_order": {"agree": 3, "disagree": 0}, "mean_difference": 0.019, "mean_absolute_difference_as_percent_of_the_mean_size": 7.6, "mean_absolute_difference_in_changes_between_members_as_percent_of_their_mean_size": 32.4}, "RPBE against r²SCAN+rVV10": {"on_each_member's_sign": {"agree": 3, "disagree": 0}, "on_each_pair's_order": {"agree": 2, "disagree": 0, "too_close_to_tell": 1}, "mean_difference": 0.023, "mean_absolute_difference_as_percent_of_the_mean_size": 6.6, "mean_absolute_difference_in_changes_between_members_as_percent_of_their_mean_size": 31.9}}}, {"quantity": "energy at the step's foot, from the terrace, in eV", "methods_and_checks": ["Plane-wave PAW in the DFT code. Sites and paths were searched on a learned potential that was corrected to each member's first method, and were converged in every semilocal one, while any hybrid's values are single points. The steps lie only four to six rows apart, and wider terraces weren't tried. That, the slab's thinness and its k-mesh can each move a small value by a large part of itself. It is negative where the step's foot binds the adatom more strongly than the terrace does. It wasn't checked against measurements."], "members": [{"member": "a B step (with a triangular microfacet) of Ir(111)", "note": "Its own record lists a doubt.", "r²SCAN+rVV10": -1.052, "PBEsol": -1.099, "RPBE": -0.815}, {"member": "a close-packed step of Ir(100)", "r²SCAN+rVV10": -0.406, "PBEsol": -0.44, "RPBE": -0.275}, {"member": "an A step (with a square microfacet) of Ir(111)", "r²SCAN+rVV10": -1.493, "PBEsol": -1.513, "RPBE": -1.234}], "agreement": {"margin": 0.02, "all methods": {"on_each_member's_sign": {"agree": 3, "disagree": 0}, "on_each_pair's_order": {"agree": 3, "disagree": 0}}, "PBEsol against r²SCAN+rVV10": {"on_each_member's_sign": {"agree": 3, "disagree": 0}, "on_each_pair's_order": {"agree": 3, "disagree": 0}, "mean_difference": -0.0337, "mean_absolute_difference_as_percent_of_the_mean_size": 3.4, "mean_absolute_difference_in_changes_between_members_as_percent_of_their_mean_size": 2.5}, "RPBE against r²SCAN+rVV10": {"on_each_member's_sign": {"agree": 3, "disagree": 0}, "on_each_pair's_order": {"agree": 3, "disagree": 0}, "mean_difference": 0.209, "mean_absolute_difference_as_percent_of_the_mean_size": 21.2, "mean_absolute_difference_in_changes_between_members_as_percent_of_their_mean_size": 11.8}}}, {"quantity": "adsorption energy at the step's foot, in eV", "methods_and_checks": ["Plane-wave PAW in the DFT code. Sites and paths were searched on a learned potential that was corrected to each member's first method, and were converged in every semilocal one, while any hybrid's values are single points. The steps lie only four to six rows apart, and wider terraces weren't tried. That, the slab's thinness and its k-mesh can each move a small value by a large part of itself. An adsorption energy is from the clean slab and the free atom, and is negative where the atom binds. Against 26 measured adsorption energies of metal atoms, nearly all on metals, r²SCAN+rVV10's median error is 26% (0.53 eV; always guessing the measured median gives 15%), and it binds too strongly in 21. That misses our mark of 10%."], "members": [{"member": "a B step (with a triangular microfacet) of Ir(111)", "note": "Its own record lists a doubt.", "r²SCAN+rVV10": -5.574, "PBEsol": -6.388, "RPBE": -4.82}, {"member": "a close-packed step of Ir(100)", "r²SCAN+rVV10": -6.004, "PBEsol": -6.787, "RPBE": -5.2}, {"member": "an A step (with a square microfacet) of Ir(111)", "r²SCAN+rVV10": -5.982, "PBEsol": -6.755, "RPBE": -5.189}], "agreement": {"margin": 0.02, "all methods": {"on_each_member's_sign": {"agree": 3, "disagree": 0}, "on_each_pair's_order": {"agree": 2, "disagree": 0, "too_close_to_tell": 1}}, "PBEsol against r²SCAN+rVV10": {"on_each_member's_sign": {"agree": 3, "disagree": 0}, "on_each_pair's_order": {"agree": 3, "disagree": 0}, "mean_difference": -0.79, "mean_absolute_difference_as_percent_of_the_mean_size": 13.5, "mean_absolute_difference_in_changes_between_members_as_percent_of_their_mean_size": 9.5}, "RPBE against r²SCAN+rVV10": {"on_each_member's_sign": {"agree": 3, "disagree": 0}, "on_each_pair's_order": {"agree": 2, "disagree": 0, "too_close_to_tell": 1}, "mean_difference": 0.784, "mean_absolute_difference_as_percent_of_the_mean_size": 13.4, "mean_absolute_difference_in_changes_between_members_as_percent_of_their_mean_size": 11.6}}}]}